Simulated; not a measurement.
{"formula": "AgBiSnS3", "space_group": "P2_1/m", "property": "phonon spectrum", "method": {"name": "harmonic phonons by finite displacements in r²SCAN+rVV10", "program": "The DFT code for the forces and phonopy 4.13 for the interpolation, with our own scripts for the force constants and sums", "known_error": "In our tests of r²SCAN on insulators without moments, the highest optical frequency at Γ, without any longitudinal shift, was typically 1.3% from the measured one (91 crystals) and the entropy at 298 K 1.2% (62), with nine in ten within about 6 and 4%, but one soft polar mode was 30% too low."}, "notes": ["The force constants are from frozen waves at 8 distinct wavevectors, on a superlattice that is at least 7 Å across.", "The LO–TO splitting is from Born charges and ε∞ found by perturbation theory with r²SCAN.", "The sums over the modes are given whether or not the crystal survives to each temperature, and leave out anharmonicity and thermal expansion.", "An instability between the calculated wavevectors could be missed, as could a weak one to a uniform strain.", "The Debye temperature is that of a Debye spectrum with the same mean frequency, and can lie far from the usual one, which rests on the sound waves.", "The dispersion's lines are in the reciprocal axes of the conventional cell, and run from Γ up to the wave that doubles the primitive cell. A point with * is interpolated, which is least sure for the lowest branches, and can make a real mode imaginary. At ζ = 0 the longitudinal modes have their shift for that direction. On a superlattice under 10 Å across, a low mode with * can be off by half or more, as one was in our test of HfVGe. Here the interpolation may well make the lowest modes too soft.", "Wavevectors q are in the reciprocal axes of the conventional cell.", "The vibrations are calculated without spin–orbit coupling, which can shift them with such heavy atoms.", "The remaining notes are on the crystal's structure and ground state.", "r²SCAN+rVV10 puts Cu's and Ag's filled d levels too high, so such a compound's gap is typically 0.6 to 1.1 eV too narrow, and can close.", "With spin–orbit coupling a gap in r²SCAN+rVV10 is usually too narrow, so it needn't be nearer the real one than the gap without."], "caution": "Some of these results are doubtful; see the notes after them.", "values": {"has_imaginary_modes": null, "highest_frequency_cm-1": 281, "optical_frequencies_at_gamma_cm-1": [12, 22, 29, 44, 45, 49, 52, 56, 58, 67, 84, 86, 91, 91, 100, 109, 131, 136, 139, 158, 167, 172, 178, 191, 207, 210, 220, 230, 235, 235, 247, 261, 279], "frequencies_at_zone_boundary_cm-1": {"q = (1/2, 0, 1/2)": [7, 14, 24, 27, 36, 44, 46, 46, 49, 51, 63, 66, 76, 82, 93, 93, 96, 102, 107, 134, 142, 150, 165, 170, 178, 208, 209, 217, 218, 222, 230, 236, 245, 245, 269, 278], "q = (1/2, 0, 0)": [10, 20, 24, 29, 34, 42, 44, 46, 47, 56, 58, 67, 74, 77, 91, 97, 101, 101, 108, 117, 155, 157, 158, 171, 187, 199, 211, 220, 220, 220, 228, 239, 241, 245, 263, 276], "q = (0, 0, 1/2)": [12, 21, 23, 24, 34, 38, 38, 39, 49, 51, 56, 60, 71, 76, 93, 100, 101, 104, 109, 127, 128, 148, 148, 164, 189, 194, 203, 209, 216, 227, 227, 233, 244, 249, 270, 281], "q = (0, 1/2, 1/2)": [30, 30, 39, 39, 52, 52, 55, 55, 62, 62, 70, 70, 90, 90, 98, 98, 101, 101, 138, 138, 163, 163, 178, 178, 193, 193, 209, 209, 212, 212, 219, 219, 247, 247, 253, 253], "q = (1/2, 1/2, 1/2)": [30, 30, 37, 37, 49, 49, 49, 49, 60, 60, 69, 69, 87, 87, 95, 95, 109, 109, 148, 148, 162, 162, 175, 175, 188, 188, 196, 196, 213, 213, 223, 223, 249, 249, 252, 252], "q = (1/2, 1/2, 0)": [33, 33, 38, 38, 46, 46, 51, 51, 59, 59, 70, 70, 84, 84, 96, 96, 103, 103, 139, 139, 163, 163, 176, 176, 178, 178, 198, 198, 218, 218, 223, 223, 242, 242, 260, 260], "q = (0, 1/2, 0)": [34, 34, 37, 37, 54, 54, 54, 54, 63, 63, 70, 70, 85, 85, 97, 97, 105, 105, 129, 129, 152, 152, 183, 183, 189, 189, 208, 208, 216, 216, 220, 220, 241, 241, 260, 260]}, "dispersion_cm-1": {"(ζ, 0, 0)": {"ζ = 0": [0, 0, 0, 12, 22, 29, 44, 46, 49, 52, 56, 59, 77, 84, 86, 91, 100, 105, 109, 136, 139, 158, 167, 168, 178, 191, 207, 210, 220, 229, 230, 235, 241, 248, 263, 279], "ζ = 1/4*": [9, 15, 19, 26, 30, 36, 39, 44, 49, 50, 62, 64, 73, 83, 89, 92, 98, 106, 107, 125, 148, 157, 164, 171, 185, 193, 204, 210, 220, 228, 232, 236, 242, 247, 263, 278], "ζ = 1/2": [10, 20, 24, 29, 34, 42, 44, 46, 47, 56, 58, 67, 74, 77, 91, 97, 101, 101, 108, 117, 155, 157, 158, 171, 187, 199, 211, 220, 220, 220, 228, 239, 241, 245, 263, 276]}, "(0, ζ, 0)": {"ζ = 0": [0, 0, 0, 22, 29, 36, 45, 49, 51, 52, 56, 58, 67, 84, 91, 91, 100, 109, 131, 133, 136, 158, 167, 172, 178, 191, 203, 207, 220, 230, 235, 235, 247, 247, 261, 279], "ζ = 1/4*": [24, 32, 36, 37, 47, 51, 52, 59, 64, 67, 71, 73, 75, 78, 89, 94, 98, 101, 137, 151, 170, 171, 175, 183, 186, 192, 195, 202, 207, 218, 223, 226, 235, 250, 255, 261], "ζ = 1/2": [34, 34, 37, 37, 54, 54, 54, 54, 63, 63, 70, 70, 85, 85, 97, 97, 105, 105, 129, 129, 152, 152, 183, 183, 189, 189, 208, 208, 216, 216, 220, 220, 241, 241, 260, 260]}, "(0, 0, ζ)": {"ζ = 0": [0, 0, 0, 12, 22, 29, 44, 45, 49, 52, 56, 60, 69, 84, 86, 91, 100, 101, 109, 132, 136, 139, 158, 167, 177, 191, 207, 210, 220, 225, 230, 235, 242, 247, 269, 279], "ζ = 1/4*": [10, 13, 21, 22, 27, 31, 41, 43, 50, 51, 59, 59, 69, 81, 92, 95, 100, 102, 109, 127, 130, 150, 152, 164, 183, 193, 205, 210, 218, 226, 229, 234, 243, 248, 269, 280], "ζ = 1/2": [12, 21, 23, 24, 34, 38, 38, 39, 49, 51, 56, 60, 71, 76, 93, 100, 101, 104, 109, 127, 128, 148, 148, 164, 189, 194, 203, 209, 216, 227, 227, 233, 244, 249, 270, 281]}}, "density_of_states": {"bin_width_cm-1": 20, "percent_of_modes": [2, 9, 15, 11, 10, 4, 2, 5, 9, 8, 8, 7, 7, 3, 0]}, "mean_frequency_cm-1": 132, "mean_frequency_by_element_cm-1": {"Ag": 77, "Bi": 75, "Sn": 69, "S": 189}, "debye_temperature_of_the_mean_frequency_K": 253, "widest_gap_cm-1": 0, "zero_point_energy_meV_per_atom": 24.5, "vibrational_free_energy_meV_per_atom": {"50 K": 23, "100 K": 16, "200 K": -12, "298 K": -51, "600 K": -213, "1000 K": -488}, "vibrational_entropy_J_per_K_mol_atoms": {"50 K": 8.6, "100 K": 18.7, "200 K": 33.1, "298 K": 42.4, "600 K": 59.4, "1000 K": 72.1}, "isochoric_heat_capacity_J_per_K_mol_atoms": {"50 K": 11.0, "100 K": 18.1, "200 K": 22.7, "298 K": 23.9, "600 K": 24.7, "1000 K": 24.8}, "isochoric_specific_heat_at_298_K_J_per_g_K": 0.269, "mean_on_site_force_constant_N_per_m": {"Ag": 55, "Bi": 100, "Sn": 44, "S": 73}, "rms_displacement_along_one_axis_at_298_K_Å": null, "rms_displacement_along_one_axis_at_0_K_Å": null, "rms_displacement_by_axis_at_298_K_Å": null}, "structure": {"cell": {"a": 8.825, "b": 3.921, "c": 8.514, "beta": 98.43}, "sites": [["Ag", "2e", 0.1026, 0.25, 0.0695], ["Bi", "2e", 0.6408, 0.25, 0.6802], ["Sn", "2e", 0.7696, 0.25, 0.2168], ["S", "2e", 0.336, 0.25, 0.581], ["S", "2e", 0.3904, 0.25, 0.1118], ["S", "2e", 0.9998, 0.25, 0.7562]], "relaxed_in": "r²SCAN+rVV10", "starting_structure": "a calculated one from the Alexandria database"}, "ground_state": {"method": "r²SCAN+rVV10", "program": "dft", "energy_above_hull_meV_per_atom": 111, "magnetic_order": "none"}, "notes_on_the_results": {"notes": ["No mode is imaginary at the wavevectors that were calculated. Between them the interpolation dips to 6i cm⁻¹ in a few modes, which is probably its own error. Calculated directly at q = (1/8, 0, −1/4), where it gave 6i, the lowest mode is 8 cm⁻¹.", "The optical frequencies at Γ are without the shift of the longitudinal modes, which takes none above the highest.", "The zone's boundary is listed only where a wave doubles the cell. The softest mode there has 69% of its kinetic energy on Sn and 19% on Ag, and moves the atoms mostly along b. Sn moves furthest.", "The spectrum has no gap wider than 6 cm⁻¹.", "The displacements are unsettled and may be far off, and the sums at 50 to 200 K are less sure than the rest, since they rest on the longest waves, which the interpolation makes too soft.", "A mode at Γ or on the zone's boundary is too soft, beside the calculation's noise, to be sure of its frequency or that it's real."]}, "run_times": {"this_property": ["r²SCAN+rVV10 single point (12 atoms, 96 k-points): 28 s on 4 vCPUs (Intel Xeon).", "r²SCAN+rVV10 single point, 109 runs: from 10 s (12 atoms, 96 k-points) to 7.3 min (96 atoms, 16 k-points) on 16 vCPUs, summing to 1.8 h.", "r²SCAN DFPT permittivity and Born charges with their ground state (12 atoms, 80 k-points, further k-points of its own for the field's response): 78 s on 16 vCPUs (AMD EPYC).", "phonopy, phonon spectrum and thermal properties from given force constants (12 atoms): 3 s on 4 vCPUs (AMD EPYC).", "phonopy, phonon density of states from given force constants (12 atoms): 1 s on 4 vCPUs (AMD EPYC).", "phonopy, phonon dispersion from given force constants (12 atoms): 1 s on 4 vCPUs (AMD EPYC).", "Together these used 30 vCPU-hours."]}}